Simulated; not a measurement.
{"formula": "AsP5", "space_group": "Cm", "property": "point defect", "of": {"defect": "Ge on P's site", "site": ["P", "2a", 0.0369, 0, 0.4886]}, "method": {"name": "HSE06 supercell at one k-point, with the atoms held where r²SCAN+rVV10 left them after a search in PBEsol, and corrected for its size", "program": "VASP 6.6.1, with our DFT code for the band gap and the permittivities, our DFT code for the step to the valence-band top, and pydefect 0.10.1 for the correction", "known_error": "Only two deep acceptors' levels were checked, which were 0.06 and 0.13 eV deeper than measured. Any check of this hybrid's levels against measurement, here or in the notes, used r²SCAN's step from the supercell's highest filled level to the valence-band top. None was repeated with the hybrid's own step, which is used here. That step is calculated in our DFT code, and is taken to be the same in VASP."}, "notes": ["Only the nearest neighbours are listed, so longer bonds may be left out.", "A shallow level's depth isn't the hybrid's own, since the model takes its mass and permittivity from the study in r²SCAN."], "caution": "The crystal's structure or ground state is in some doubt; see the notes after the results.", "values": {"host_band_gap_eV": 0.77, "stable_charges": [0, -1], "transition_levels": [{"charges": "0/-1", "above_valence_band_eV": 0.05, "below_conduction_band_eV": 0.72, "kind": "shallow acceptor"}]}, "structure": {"cell": {"a": 10.765, "b": 3.351, "c": 8.118, "beta": 121.87}, "sites": [["As", "2a", 0, 0, 0], ["P", "2a", 0.0369, 0, 0.4886], ["P", "2a", 0.2589, 0, 0.1387], ["P", "2a", 0.4263, 0, 0.7675], ["P", "2a", 0.6025, 0, 0.701], ["P", "2a", 0.7919, 0, 0.3449]], "relaxed_in": "r²SCAN+rVV10", "starting_structure": "a calculated one from the Alexandria database"}, "ground_state": {"method": "r²SCAN+rVV10", "program": "our DFT code", "energy_above_hull_meV_per_atom": 30, "magnetic_order": "none"}, "notes_on_the_results": {"notes": ["Charges from +1 to −1 were calculated, in a supercell of 48 atoms whose images lie 10.5 Å apart. There, at one mean-value k-point, away from Γ, VASP relaxed nine defect structures with PBEsol, and then, with r²SCAN+rVV10, the best at each charge that the defect held. A relaxation stops, often at its first step in the second functional, once it is predicted to gain under 4 meV more in the first or 8 meV in the second, and that gain is counted. One that runs out of steps may have up to 50 meV left. The size correction (after Kumagai and Oba) uses a static permittivity of 8.3 to 12.9 by axis, from our DFT code's perturbation theory with r²SCAN. That functional gives this crystal a direct gap of only 0.41 eV, so the permittivity is a rough one, from a coarse k-mesh that avoids the points of high symmetry. Of three sites it is on the one that is lowest at a charge of −1, by 0.01 and 0.01 eV in PBEsol. Its other charges were started only there, and on another site its levels may differ. Of the five sites that P has, only three were calculated.", "VASP then ran HSE06 on two of the defect's structures and on the perfect cell, with the atoms held. Those are the states that were stable in r²SCAN or might become so, and the hybrid hasn't tested any other charge. The valence-band top is the perfect cell's highest level, moved by HSE06's own step from its k-point to the true top, and the gap of 0.8 eV is HSE06's by our DFT code. The step from the perfect cell's highest filled level to the valence-band top is 0.41 eV, by two HSE06 runs in our DFT code on r²SCAN+rVV10's structures: the perfect supercell at its one k-point, and the crystal's own cell on a k-mesh. Having only one k-point shifts that level, usually downwards through the exact exchange, and counting the step from it cancels that error.", "As the Fermi level rises through the gap, the defect's charge goes from 0 to −1. (0/−1) is shallow: no deeper state of its hole was found, and a hydrogen-like model with a calculated band mass of 0.46 free-electron masses binds it by roughly 0.053 eV. No positive state was found to be stable in the gap.", "Counting from the valence-band top, the study from r²SCAN+rVV10's energies, in the same gap, has (0/−1) shallow, about 0.053 eV from the valence-band top by a hydrogen-like model.", "At a charge of −1, it has 3 P at 2.41 to 2.47 Å, where P had 3 P at 2.24 Å, and lies 0.3 Å off the site.", "The remaining notes are on the crystal's structure and ground state.", "In r²SCAN+rVV10, a gap as narrow as this crystal's is often half the real one, or less."]}, "run_times": {"this_property": ["Our DFT code, r²SCAN single point, 2 runs (6 atoms): 6 s (81 k-points) and 12 s (300 k-points) on 4 vCPUs (AMD EPYC).", "Our DFT code, r²SCAN single point with band energies (6 atoms, 200 k-points, bands at 285 k-points): 12 s on 16 vCPUs (AMD EPYC).", "Our DFT code, r²SCAN single point with band energies (6 atoms, 200 k-points, bands at 16 k-points): 11 s on 4 vCPUs (AMD EPYC).", "Our DFT code, HSE06 single point with band energies (6 atoms, 135 k-points, bands at 5 k-points): 1.9 min on 16 vCPUs (Intel Xeon).", "Our DFT code, r²SCAN single point with band energies (6 atoms, 144 k-points, bands at 4 k-points): 5 s on 4 vCPUs (AMD EPYC).", "Our DFT code, r²SCAN DFPT permittivity and Born charges with their ground state (6 atoms, 81 k-points): 38 s on 16 vCPUs (AMD EPYC).", "Our DFT code, r²SCAN DFPT Γ-point phonons with their ground state (6 atoms, 81 k-points): 2.4 min on 16 vCPUs (AMD EPYC).", "pydefect, finite-size charge corrections, 9 runs: 2 to 3 s each on 4 vCPUs (AMD EPYC), summing to 21 s.", "Our DFT code, HSE06 single point of the perfect supercell for the step to the valence-band top (48 atoms, 1 k-point): 6 s on 16 vCPUs (Intel Xeon).", "Our DFT code, HSE06 single point with band edges for the step to the valence-band top (6 atoms, 160 k-points): 7 s on 16 vCPUs (Intel Xeon).", "Its runs, timed or not, include those on the perfect crystal, and the semilocal search for the defect's structures."]}}